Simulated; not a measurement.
{"formula": "HgCd3S4", "space_group": "P-43m", "property": "point defect", "of": {"defect": "N on S's site"}, "method": {"name": "r²SCAN+rVV10 supercell at one k-point, searched from several starting structures in PBEsol, corrected for its size, and set against HSE06's band edges", "program": "VASP 6.6.1, with our DFT code for the band edges and the permittivity, and pydefect 0.10.1 for the correction", "known_error": "Twenty-four acceptors' levels were 0.26 eV from measured ones on average, and mostly too deep; formation energies were 0.5 eV off for Schottky and Frenkel pairs, nearly all in halides, and a like calculation of neutral oxygen vacancies was 0.8 eV off."}, "notes": ["Charges from +3 to −1 were calculated, in a supercell of 48 atoms whose images lie 10.2 Å apart. There, at one mean-value k-point, away from Γ, VASP relaxed 20 defect structures with PBEsol, and then, with r²SCAN+rVV10, the best at each charge that the defect held. A relaxation stops, often at its first step in the second functional, once it is predicted to gain under 4 meV more in the first or 8 meV in the second, and that gain is counted. One that runs out of steps may have up to 50 meV left. The size correction (after Kumagai and Oba) uses a static permittivity of 11.4.", "N₂ is taken as no richer than at 1000 K and 1 bar, and all else is at 0 K.", "The remaining notes are on the crystal's structure and ground state.", "Without spin–orbit coupling, a narrow gap in r²SCAN+rVV10 of a compound of Sb, Te, Hg or Tl can be too wide as well as too narrow."], "caution": "Some of these results are doubtful; see the notes after them.", "values": {"host_band_gap_eV": 1.66, "stable_charges": [3, 2, -1], "further_charges_may_be_stable": true, "transition_levels": [{"charges": "+3/+2", "above_valence_band_eV": 0.15, "below_conduction_band_eV": 1.51}, {"charges": "+2/-1", "above_valence_band_eV": 0.42, "below_conduction_band_eV": 1.24}], "formation_energy_with_fermi_level_at_valence_band_top_eV": {"+3": 3.44, "+2": 3.6, "+1": 4.11, "0": 4.45, "-1": 4.87}, "formation_energy_with_fermi_level_in_mid_gap_eV": 4.04, "growth_for_these_energies": {"favours_the_defect": "most", "chemical_potentials_from_elements_at_0_K_eV": {"N": -1.03, "S": -0.48}, "in_equilibrium_with": ["the phases into which the crystal would decompose, in its place", "elemental Hg", "N₂ gas at 1000 K and 1 bar", "solid HgS from the Materials Project"]}, "unpaired_electrons": {"+3": 2, "+2": 1, "-1": 0}}, "structure": {"cell": {"a": 5.861}, "sites": [["Hg", "1a", 0, 0, 0], ["Cd", "3c", 0, 0.5, 0.5], ["S", "4e", 0.2518, 0.2518, 0.2518]], "relaxed_in": "r²SCAN+rVV10", "starting_structure": "a calculated one from the Alexandria database"}, "ground_state": {"method": "r²SCAN+rVV10", "program": "our DFT code", "energy_above_hull_meV_per_atom": 15, "magnetic_order": "none"}, "notes_on_the_results": {"notes": ["Aligned by the mean electrostatic potential, HSE06's valence-band top lies 0.36 eV below r²SCAN+rVV10's, and its conduction-band bottom 0.27 eV above r²SCAN+rVV10's, whose gap is 1.03 eV with the supercell's settings. These values leave out spin–orbit coupling, which hardly changes the ground state's gap. Unless it is said below, a deep level stays put while those edges move, so its depth changes by that edge's shift.", "The level (+2/−1) takes more than one electron at once, but there the charge +1 lies 0.09 eV higher and 0 lies 0.00 eV higher, so near that a negative U isn't shown.", "At a charge of −1, it has 1 Hg at 2.17 Å and 3 Cd at 2.17 Å, where S had 3 Cd at 2.53 Å and 1 Hg at 2.56 Å. At a charge of +2, with one unpaired electron and 76% of the atoms' spin on one N, it has 1 S at 1.67 Å and 2 Cd at 2.26 Å, where S had 3 Cd at 2.53 Å and 1 Hg at 2.56 Å (of which 1 Hg is now 4.49 Å away and 1 Cd is now 3.03 Å away), and lies 1.3 Å off the site, and one S atom has moved 1.5 Å towards the defect's site. At a charge of +3, with two unpaired electrons and 84% of the atoms' spin on one N and one S, it has 1 S at 1.57 Å and 2 Cd at 2.37 Å, where S had 3 Cd at 2.53 Å and 1 Hg at 2.56 Å (of which 1 Hg is now 4.26 Å away and 1 Cd is now 3.29 Å away), and lies 1.1 Å off the site, and one S atom has moved 1.8 Å towards the defect's site.", "At a charge of +1 it or the atoms near it can rearrange, but the best such structure that was found misses being stable by 0.09 eV where it comes nearest: it has 1 S at 1.80 Å and 3 Cd at 2.23 Å, where S had 3 Cd at 2.53 Å and 1 Hg at 2.56 Å (of which 1 Hg is now 4.39 Å away), and lies 1.3 Å off the site, and one S atom has moved 1.2 Å towards the defect's site.", "These energies put the crystal 15 meV per atom above its competing phases of other formulas, which is within the functional's error, so it is taken as level with them, which narrows the chemical potentials' range or fixes them.", "The following capture's numbers are only for information, and aren't settled, since its level may in truth be shallow. At a charge of 0 the defect can capture an electron from the conduction-band bottom, which frees 1.24 eV. The atoms then move, by 4.4 amu^½ Å in mass-weighted distance, and give 0.27 eV to phonons, so the emission peaks at 0.97 eV. Of that relaxation, 0.12 eV is the correction for the cell's size, mostly for the ions' polarisation beyond it. The motion and its forces are only those within the cell. By the forces that set off that motion, the phonons' mean energy is 25 meV, and so the Huang–Rhys factor is 11. That makes the band 0.19 eV wide at half its height in the cold, and 0.29 eV at 300 K. The two states' parabolas cross 0.86 eV up, which is the classical barrier to capture without light. Any error in HSE06's gap passes into these energies. This capture is at the level (0/−1), 0.42 eV above the valence-band top and 1.24 eV below the conduction-band bottom. That isn't among the levels above, since the state at a charge of 0 misses being stable by 0.00 eV where it comes nearest. In that state, with one unpaired electron and 53% of the atoms' spin on one N, it has 1 Hg at 2.18 Å and 3 Cd at 2.23 Å, where S had 3 Cd at 2.53 Å and 1 Hg at 2.56 Å.", "That near the valence-band top, and at so high a charge, (+3/+2) may not lie in the gap at all, given the error of the correction for the cell's size.", "The level (+3/+2) lies inside r²SCAN's own valence band, and would leave the gap if it moved with that edge to HSE06's. Each charge's spin was chosen at a k-point that splits degenerate levels, and in PBEsol unless another came close there, so a higher one may be the true one. Only the nearest neighbours are listed, so longer bonds may be left out."]}, "run_times": {"this_property": ["Our DFT code, r²SCAN single point, 2 runs (8 atoms): 5 s (54 k-points) and 10 s (256 k-points) on 4 vCPUs (AMD EPYC).", "Our DFT code, r²SCAN single point with band energies, 3 runs (8 atoms): from 6 s (5×5×5 k-mesh, bands at 4 k-points) to 8 s (54 k-points, bands at 19 k-points) on 4 vCPUs (AMD EPYC), summing to 21 s.", "Our DFT code, HSE06 single point (8 atoms, 5×5×5 k-mesh): 24 s on 16 vCPUs (AMD EPYC).", "Our DFT code, r²SCAN DFPT Γ-point phonons, permittivity and Born charges with their ground state (8 atoms, 108 k-points, 500-point k-mesh for the density and further k-points of its own for the field's response): 48 s on 16 vCPUs (AMD EPYC).", "pydefect, finite-size charge corrections, 29 runs: 2 to 3 s each on 4 vCPUs, summing to 66 s.", "Its runs, timed or not, include those on the perfect crystal, and any on an element, but not those behind its hull of competing phases."]}}